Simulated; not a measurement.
{"formula": "BaAs3", "space_group": "C2/m", "property": "plasma frequency and Fermi velocity", "method": {"name": "r²SCAN+rVV10", "program": "The DFT code and BoltzTraP2 26.3.1", "known_error": "In our tests on 28 metals, its plasma frequencies missed the measured ones by 13% in the median and were mostly too high, most of all in the magnets Fe and FeSn, at 1.7 and 2.6 times the measured."}, "notes": ["BoltzTraP2 interpolated the bands from 1972 irreducible k-points. The sums over the Fermi surface are at 300 K, without spin–orbit coupling. The plasma frequency is Drude's, unscreened. All electrons are taken to have one mean free path λ, which isn't calculated. Correlations that make electrons heavier are left out."], "caution": "Some of these results are doubtful; see the notes after them.", "values": {"plasma_frequency_eV": 0.87, "rms_fermi_velocity_1e5_m_per_s": 3.55, "resistivity_times_mean_free_path_1e-16_ohm_m2": 244, "lowest_plasma_frequency_eV": 0.44, "highest_plasma_frequency_eV": 1.22, "resistivity_times_mean_free_path_along_best_axis_1e-16_ohm_m2": 132, "resistivity_times_mean_free_path_along_worst_axis_1e-16_ohm_m2": 803}, "structure": {"cell": {"a": 10.165, "b": 7.787, "c": 6.044, "beta": 113.41}, "sites": [["Ba", "4i", 0.1633, 0, 0.3372], ["As", "4i", 0.4953, 0, 0.2028], ["As", "8j", 0.1391, 0.235, 0.8171]], "relaxed_in": "r²SCAN+rVV10", "starting_structure": "a calculated one from the Materials Project"}, "ground_state": {"method": "r²SCAN+rVV10", "program": "dft", "energy_above_hull_meV_per_atom": 0, "magnetic_order": "none"}, "notes_on_the_results": {"notes": ["The plasma frequency is 1.22 eV along b, 0.75 at 9° from the normal to the bc plane and 0.44 at 9° from c, with a root mean square of 0.87.", "The resistivity times λ is 132 × 10⁻¹⁶ Ω m² along b, 290 at 10° from the normal to the bc plane and 803 at 10° from c, with a harmonic mean of 244.", "In this method it has few carriers, whose number rests on a slight overlap of the bands, so these figures are only rough.", "The remaining notes are on the crystal's structure and ground state.", "Learned potentials relaxed some other structures of this formula and put them higher, and DFT didn't calculate them, so one may still be lower.", "The ground state's bands, in r²SCAN+rVV10, touch or overlap only slightly, and that functional can close a real gap."]}, "run_times": {"this_property": ["r²SCAN+rVV10 single point with band energies, 7 runs (8 atoms, 196 k-points): from 9 s (bands at 100 k-points) to 91 s (bands at 1,972 k-points) on 16 vCPUs, summing to 3.9 min.", "BoltzTraP2, band interpolation and Boltzmann transport, 4 runs (8 atoms, 3 bands): from 3 s (100 irreducible k-points) to 18 s (1,972 irreducible k-points) on 4 vCPUs (AMD EPYC), summing to 28 s.", "Together these used 64 vCPU-minutes."]}}